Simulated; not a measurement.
{"formula": "Rb2S", "space_group": "P6_3/mmc", "property": "electric field gradients and quadrupole couplings", "method": {"name": "r²SCAN+rVV10", "program": "dft", "known_error": "In our tests on 74 crystals, 83 quadrupole couplings of various elements lay typically 10% from the measured ones, and within 25% four times in five, though small ones can be far off."}, "notes": ["The gradients are for atoms at rest. Vzz is the tensor's principal value of largest size. A coupling is the size of eQVzz/h, for the isotope's tabulated quadrupole moment Q (Stone, IAEA, INDC(NDS)-0833, 2021). A site's number counts its element's sites in the structure's order.", "The remaining notes are on the crystal's structure and ground state.", "A real form can lie above another if it is made at high pressure or temperature. DFT can also misrank two forms, as r²SCAN puts rutile above anatase, and hcp Co above bcc.", "The gap in r²SCAN+rVV10 is typically 20 to 30% too narrow, by our tests."], "structure": {"cell": {"a": 5.501, "c": 7.243}, "sites": [["Rb", "2a", 0, 0, 0], ["Rb", "2c", "1/3", "2/3", 0.25], ["S", "2d", "1/3", "2/3", 0.75]], "relaxed_in": "r²SCAN+rVV10", "starting_structure": "a calculated one from the Materials Project"}, "values": {"sites": {"Rb1": {"Vzz_1e21_V_per_m2": 5.37, "asymmetry": 0.0, "Vzz_axis": "along c (towards a neighbouring Rb)", "isotope": "87Rb", "quadrupole_coupling_size_MHz": 17.3, "highest_NQR_line_MHz": 8.67}, "Rb2": {"Vzz_1e21_V_per_m2": 1.59, "asymmetry": 0.0, "Vzz_axis": "along c", "isotope": "87Rb", "quadrupole_coupling_size_MHz": 5.14, "highest_NQR_line_MHz": 2.57}, "S": {"Vzz_1e21_V_per_m2": 0.62, "asymmetry": 0.0, "isotope": "33S", "quadrupole_coupling_size_MHz": 1.03, "highest_NQR_line_MHz": 0.517}}}, "ground_state": {"method": "r²SCAN+rVV10", "program": "dft", "energy_above_hull_meV_per_atom": 29, "magnetic_order": "none"}, "notes_on_the_results": {"notes": ["The remaining notes are on the crystal's structure and ground state.", "The crystal lies 29 meV per atom above another structure of this formula, a measured one (COD 9009068) in space group Fm-3m."]}, "run_times": {"this_property": ["r²SCAN+rVV10 single point with electric field gradients (6 atoms, 245 k-points): 8 s on 4 vCPUs (AMD EPYC)."]}}